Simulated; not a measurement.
{"title": "SiHCl(g) + H* → SiH₂Cl*, at a surface Si atom on H-covered Si(001)-2×1", "sort": "insertion in a surface bond", "process": "epitaxy on Si from the vapour, or its doping, pretreatment or contamination", "equation": "SiHCl(g) + H* → SiH₂Cl*", "surface": "H-covered Si(001)-2×1: rows of dimers, eight to a cell. Each dangling bond bears H. The site is a surface Si atom. In the equation, * marks a group on the surface.", "molecules": ["chlorosilylene"], "series": [{"series": "insertion in a surface bond, as the reaction changes (crystal: Si; face: (001)-2×1; cover of the other sites: H; at a surface Si atom)", "what_changes": "the reaction", "here": "SiHCl(g) + H* → SiH₂Cl*"}, {"series": "insertion in a surface bond, as the crystal changes (reaction: SiHCl(g) + H* → SiH₂Cl*; face: (001)-2×1; cover of the other sites: H)", "what_changes": "the crystal", "here": "Si, at a surface Si atom"}, {"series": "insertion in a surface bond, as the face changes (reaction: SiHCl(g) + H* → SiH₂Cl*; crystal: Si; cover of the other sites: H)", "what_changes": "the face", "here": "(001)-2×1, at a surface Si atom"}, {"series": "insertion in a surface bond, as the site's atoms change (reaction: SiHCl(g) + H* → SiH₂Cl*; crystal: Si; face: (001)-2×1; cover of the other sites: H)", "what_changes": "the site's atoms", "here": "at a surface Si atom"}], "method": {"slab": "The slab has 7 atomic layers, and was built at the bulk's r²SCAN+rVV10 lattice constants. Its lowest two layers are held, as is the underside's ending of H. The top's reconstruction and cover were chosen, and weren't tested against others. For this record DFT relaxed all but the 64 held atoms of the slab's 160 (Si₁₁₂H₄₈), in a periodic cell of 15.37 by 15.37 Å at 90° (2.36 nm²) that is 25 Å high.", "dft": "Plane-wave PAW DFT in our DFT code, with a cutoff of 510 eV (around which the plane waves fade out), the single k-point (0.25, 0.25), Gaussian smearing of 0.02 eV and a dipole correction. Each gas is one molecule in a box, at the same cutoff. Structures were converged on r²SCAN+rVV10's own forces, to 0.03 eV/Å unless a doubt says otherwise, by our optimiser, in which a learned potential only chooses the next point. Each energy is then a single point with a search for lower electronic states, magnetic ones included. The values in HSE06-D3(BJ), rev-vdW-DF2, RPBE and ωB97M-V are such single points on r²SCAN+rVV10's structures, and not those methods' own minima or saddles. RPBE has no dispersion term, so can put a state that dispersion binds, as it does a large adsorbed molecule, far too high.", "search": "Paths were searched with the potential PET-MAD (PET-MAD-S 1.6, learned from r²SCAN without spin), with D3(BJ) added. From 1 choice of reacting atoms it relaxed 125 poses with the bonds half made, tried to climb from 22 of them to saddles, and drove the bonds from 10 other starts, and found 28 paths, repeats included. 6 of the lowest paths were then tried in DFT. The record gives one that runs downhill from the gas if there is one, and otherwise the lowest, preferring those without side reactions. Each saddle has a negative curvature in DFT, and was followed down on both sides. A lower path, or another reaction altogether, may exist. Any barrier between the gas and the path's start wasn't searched for in DFT.", "clusters": "A value “on a cluster” is the slab's in ωB97M-V, plus the named method's less ωB97M-V's on H11ClSi5, which is cut from each structure around the reacting atoms, with H on its 8 cut bonds. A gas is its own cluster. Those runs are our DFT code's, all-electron and scalar-relativistic, with the functionals in x2c-TZVPPall with added diffuse functions, and with no counterpoise correction. CCSD(T) is on restricted Hartree–Fock orbitals, with a frozen core and frozen natural orbitals, in x2c-TZVPPall, and MP2 adds the step to x2c-QZVPPall with diffuse functions, without extrapolating. Whatever the cluster leaves out, such as most of a molecule's binding by dispersion, stays the hybrid's. As a test of the cut, the change from r²SCAN+rVV10 to ωB97M-V in the barrier differs by 0.00 eV between cluster and slab, or 3% of that value.", "zero_point_terms": "They are harmonic, from the vibrations of 9 atoms at and around the reacting bonds, with all the others held. Each is for r²SCAN+rVV10's own states, and needn't suit a method whose value is between others.", "warnings": "The optimiser's points go through the program's interface for dynamics, which can warn of a trajectory's energy whenever the search jumps to an unrelated structure. A real change of electronic state at a given structure shows against its single point, and is then listed as a doubt."}, "known_errors": ["This sort of step hasn't been checked against measurements. Where 17 of our saddles' energies from the gas were set against experiments, mostly for small molecules on silicon and metals, r²SCAN+rVV10 was off by 0.38 eV on average (70% of their mean size), and too low in 16. On the same structures the error was 0.30 eV (55%) in rev-vdW-DF2, 0.28 eV (51%) in RPBE.", "In 94 random steps of this kind, a second search with two to four times the tries found a path more than 0.1 eV lower, or one with no barrier, in 6, where barriers averaged 1.0 eV. Six slower ones hadn't ended, and neither search can find a mechanism that wasn't among its routes.", "On our structures, mostly of non-metals, VASP's single points repeated 133 of r²SCAN+rVV10's barriers to 0.008 eV on average (1% of their mean size), and 159 reaction energies to 0.012 eV (1%). A finer k-mesh moved such values by under 0.01 eV on average (under 1%), and by 0.17 eV at most.", "Energies are electronic ones, extrapolated to no smearing, with no zero-point, thermal or entropy terms and no spin–orbit coupling. They hold for this slab and coverage, and the slab's size wasn't varied for this case."], "reacting_bonds": {"site_and_mechanism": "the Si atom enters the Si–H bond", "bonds_to_form": ["Si161–Si11", "Si161–H159"], "bonds_to_break": ["Si11–H159"]}, "outcome": "One saddle was found on the path.", "values": [{"quantity": "barrier", "definition": "The energy of the saddle less that of the path's start.", "eV": {"r²SCAN+rVV10": 0.13, "CCSD(T) on a cluster": 0.24, "HSE06-D3(BJ)": 0.29, "rev-vdW-DF2": 0.19, "RPBE": 0.0, "ωB97M-V": 0.31}, "agreement": "The slab's 4 methods with dispersion span 0.18 eV, or 138% of r²SCAN+rVV10's value.", "zero_point_term_to_add_eV": {"r²SCAN+rVV10": -0.02}}, {"quantity": "saddle's energy from the gas", "definition": "The energy of the saddle less that of the reactants apart. It's negative where the saddle lies below the gas's level.", "eV": {"r²SCAN+rVV10": -0.79, "CCSD(T) on a cluster": -0.45, "HSE06-D3(BJ)": -0.86, "rev-vdW-DF2": -0.62, "RPBE": -0.11, "ωB97M-V": -0.41}, "agreement": "The slab's 4 methods with dispersion agree on the sign, and span 0.45 eV, or 57% of r²SCAN+rVV10's value. RPBE, without dispersion, has the same sign as r²SCAN+rVV10.", "zero_point_term_to_add_eV": {"r²SCAN+rVV10": 0.03}}, {"quantity": "reverse barrier", "definition": "The energy of the saddle less that of the path's end.", "eV": {"r²SCAN+rVV10": 1.73, "CCSD(T) on a cluster": 1.89, "HSE06-D3(BJ)": 1.75, "rev-vdW-DF2": 1.63, "RPBE": 1.75, "ωB97M-V": 1.83}, "agreement": "The slab's 4 methods with dispersion span 0.20 eV, or 12% of r²SCAN+rVV10's value.", "zero_point_term_to_add_eV": {"r²SCAN+rVV10": -0.08}}, {"quantity": "adsorption energy", "definition": "The energy of the path's start less that of the reactants apart. It's negative where the gas binds, before it reacts. Only places near the reacting sites were searched.", "eV": {"r²SCAN+rVV10": -0.92, "CCSD(T) on a cluster": -0.68, "HSE06-D3(BJ)": -1.14, "rev-vdW-DF2": -0.81, "RPBE": -0.11, "ωB97M-V": -0.72}, "agreement": "The slab's 4 methods with dispersion agree on the sign, and span 0.42 eV, or 46% of r²SCAN+rVV10's value. RPBE, without dispersion, has the same sign as r²SCAN+rVV10.", "zero_point_term_to_add_eV": {"r²SCAN+rVV10": 0.05}}, {"quantity": "reaction energy", "definition": "The energy of the path's end less that of the reactants apart. It's negative where the step releases energy. The product is the minimum in which this path ends, and may not be the lowest.", "eV": {"r²SCAN+rVV10": -2.52, "CCSD(T) on a cluster": -2.33, "HSE06-D3(BJ)": -2.61, "rev-vdW-DF2": -2.25, "RPBE": -1.86, "ωB97M-V": -2.24}, "agreement": "The slab's 4 methods with dispersion agree on the sign, and span 0.37 eV, or 15% of r²SCAN+rVV10's value. RPBE, without dispersion, has the same sign as r²SCAN+rVV10.", "zero_point_term_to_add_eV": {"r²SCAN+rVV10": 0.11}}], "rate_constants": {"about": "log₁₀ of rates in s⁻¹ over one saddle at one site, by harmonic transition-state theory. Each takes its method's energies, and r²SCAN+rVV10's quantum vibrations of the atoms that the zero-point terms cover, with those under 50 cm⁻¹ raised to that. The spread is that of the methods with dispersion. It isn't the whole error, since tunnelling, other paths, anharmonic motion and the other atoms' entropy are left out. None is given where a barrier is too low for the theory, or from a molecule that the method binds by under 3kT. They haven't been checked against measurements, and aren't rates of growth or etching.", "tables": [{"of": "From the gas over the saddle. It's for a free site and an ideal gas at 1 Torr, and holds while adsorbed molecules mostly desorb again. None is given where they would mostly fill the site.", "rates": [{"celsius": 400, "log10_per_second": {"r²SCAN+rVV10": null, "CCSD(T) on a cluster": 4.4, "HSE06-D3(BJ)": null, "rev-vdW-DF2": null, "RPBE": 1.9, "ωB97M-V": 4.1}}, {"celsius": 600, "log10_per_second": {"r²SCAN+rVV10": null, "CCSD(T) on a cluster": 3.8, "HSE06-D3(BJ)": null, "rev-vdW-DF2": null, "RPBE": 1.9, "ωB97M-V": 3.6}}, {"celsius": 800, "log10_per_second": {"r²SCAN+rVV10": null, "CCSD(T) on a cluster": 3.5, "HSE06-D3(BJ)": null, "rev-vdW-DF2": 4.3, "RPBE": 1.9, "ωB97M-V": 3.4}}, {"celsius": 1000, "log10_per_second": {"r²SCAN+rVV10": null, "CCSD(T) on a cluster": 3.3, "HSE06-D3(BJ)": null, "rev-vdW-DF2": 4.0, "RPBE": 2.0, "ωB97M-V": 3.2}}]}, {"of": "From the path's start over the saddle. The molecule can desorb instead, so this doesn't rank gases by how readily they react.", "rates": [{"celsius": 400, "log10_per_second": {"r²SCAN+rVV10": 11.8, "CCSD(T) on a cluster": 11.0, "HSE06-D3(BJ)": 10.6, "rev-vdW-DF2": 11.3, "RPBE": null, "ωB97M-V": 10.5}, "spread_in_decades": 1.3}, {"celsius": 600, "log10_per_second": {"r²SCAN+rVV10": 12.0, "CCSD(T) on a cluster": 11.4, "HSE06-D3(BJ)": 11.1, "rev-vdW-DF2": 11.7, "RPBE": null, "ωB97M-V": 11.0}, "spread_in_decades": 1.0}, {"celsius": 800, "log10_per_second": {"r²SCAN+rVV10": 12.2, "CCSD(T) on a cluster": 11.7, "HSE06-D3(BJ)": 11.4, "rev-vdW-DF2": 11.9, "RPBE": null, "ωB97M-V": 11.3}, "spread_in_decades": 0.9}, {"celsius": 1000, "log10_per_second": {"r²SCAN+rVV10": 12.3, "CCSD(T) on a cluster": 11.8, "HSE06-D3(BJ)": 11.6, "rev-vdW-DF2": 12.0, "RPBE": null, "ωB97M-V": 11.6}, "spread_in_decades": 0.7}]}, {"of": "Backwards from the path's end over the saddle.", "rates": [{"celsius": 400, "log10_per_second": {"r²SCAN+rVV10": 0.5, "CCSD(T) on a cluster": -0.7, "HSE06-D3(BJ)": 0.4, "rev-vdW-DF2": 1.3, "RPBE": 0.4, "ωB97M-V": -0.2}, "spread_in_decades": 2.0}, {"celsius": 600, "log10_per_second": {"r²SCAN+rVV10": 3.4, "CCSD(T) on a cluster": 2.5, "HSE06-D3(BJ)": 3.3, "rev-vdW-DF2": 4.0, "RPBE": 3.3, "ωB97M-V": 2.8}, "spread_in_decades": 1.5}, {"celsius": 800, "log10_per_second": {"r²SCAN+rVV10": 5.2, "CCSD(T) on a cluster": 4.5, "HSE06-D3(BJ)": 5.1, "rev-vdW-DF2": 5.7, "RPBE": 5.2, "ωB97M-V": 4.8}, "spread_in_decades": 1.2}, {"celsius": 1000, "log10_per_second": {"r²SCAN+rVV10": 6.5, "CCSD(T) on a cluster": 5.9, "HSE06-D3(BJ)": 6.4, "rev-vdW-DF2": 6.9, "RPBE": 6.4, "ωB97M-V": 6.1}, "spread_in_decades": 1.0}]}]}, "notes": ["HSE06-D3(BJ)'s values are less sure, since the program warned of the path's start (dispersion reference change)."], "states": {"about": "All of these are r²SCAN+rVV10's, unless a key names another method. An atom's number is its place in the cell, and a bonded neighbour is any atom within about 1.3 times the sum of the covalent radii, which at a saddle can be a mere contact. Energies count from the surface before the step, with any arriving gas far away. An imaginary wavenumber is from DFT's curvature along a direction that the optimiser's model gave, so its size is a lower limit. Stiff vibrations are the harmonic ones above 1300 cm⁻¹, of the atoms around the reacting bonds alone. Bader's charges are left out where their basins were doubtful, and on a slab with covalent bonds between like atoms, where their signs can mislead. Löwdin's are on another scale, and are too positive by the electrons that their orbitals miss, as their mean shows. A slab's gap and edges are those of the whole thin slab at its k-points, surface states and underside included, so they aren't the material's own. Those points omit Γ, so they can overstate even the slab's gap, and serve only to compare states. Where a molecule has no bound empty level, its LUMO is a state of its box. The dipole is the whole cell's, and is positive where its positive end is on top.", "in_order": [{"state": "the surface before the step", "is": "a minimum", "lengths_Å": {"Si11–H159": 1.49}, "stiff_vibrations_per_cm": [2154, 2161], "bonded_neighbours_Å": {"Si11": "H159 1.49, Si27 2.36, Si23 2.36, Si12 2.41", "H159": "Si11 1.49"}, "loewdin_charges_e": {"Si11": 0.15, "H159": -0.04, "mean of all atoms": 0.04}, "gap_eV": {"r²SCAN+rVV10": 1.98, "HSE06-D3(BJ)": 2.43}, "band_edges_from_the_vacuum_eV": {"r²SCAN+rVV10": {"highest_filled": -5.37, "lowest_empty": -3.4}, "HSE06-D3(BJ)": {"highest_filled": -5.62, "lowest_empty": -3.19}}, "dipole_e_Å": 0.21}, {"state": "the arriving gas", "is": "a molecule of SiHCl", "stiff_vibrations_per_cm": [2000], "bonded_neighbours_Å": {"Si161": "H163 1.53, Cl162 2.08"}, "loewdin_charges_e": {"Si161": 0.46, "mean of all atoms": 0.06}, "homo_lumo_gap_eV": {"r²SCAN+rVV10": 2.43, "HSE06-D3(BJ)": 3.25}}, {"state": "the path's start", "is": "a minimum", "energy_eV": -0.92, "lengths_Å": {"Si161–Si11": 2.64, "Si161–H159": 1.95, "Si11–H159": 1.55}, "stiff_vibrations_per_cm": [1821, 2051, 2159], "bonded_neighbours_Å": {"Si11": "H159 1.55, Si27 2.34, Si23 2.34, Si12 2.45, Si161 2.64", "H159": "Si11 1.55", "Si161": "H163 1.51, Cl162 2.11, Si11 2.64"}, "loewdin_charges_e": {"Si11": 0.18, "H159": -0.01, "Si161": 0.36, "mean of all atoms": 0.04}, "gap_eV": {"r²SCAN+rVV10": 1.76, "HSE06-D3(BJ)": 2.22}, "dipole_e_Å": 0.04}, {"state": "the saddle", "is": "a saddle", "energy_eV": -0.79, "lengths_Å": {"Si161–Si11": 2.35, "Si161–H159": 1.66, "Si11–H159": 1.8}, "angles_deg": {"H159–Si11–Si161": 45, "Si11–H159–Si161": 85}, "imaginary_wavenumber_per_cm": 373, "stiff_vibrations_per_cm": [1539, 2155, 2167], "bonded_neighbours_Å": {"Si11": "H159 1.80, Si27 2.34, Si161 2.35, Si23 2.35, Si12 2.45", "H159": "Si161 1.66, Si11 1.80", "Si161": "H163 1.49, H159 1.66, Cl162 2.08, Si11 2.35"}, "loewdin_charges_e": {"Si11": 0.18, "H159": 0.0, "Si161": 0.37, "mean of all atoms": 0.04}, "gap_eV": {"r²SCAN+rVV10": 1.73, "HSE06-D3(BJ)": 2.18}, "dipole_e_Å": 0.02}, {"state": "the path's end", "is": "a minimum", "energy_eV": -2.52, "lengths_Å": {"Si161–Si11": 2.34, "Si161–H159": 1.48, "Si11–H159": 3.19}, "stiff_vibrations_per_cm": [2162, 2196, 2211], "bonded_neighbours_Å": {"Si11": "Si161 2.34, Si27 2.36, Si23 2.36, Si12 2.41", "H159": "Si161 1.48", "Si161": "H159 1.48, H163 1.49, Cl162 2.07, Si11 2.34"}, "loewdin_charges_e": {"Si11": -0.02, "H159": -0.07, "Si161": 0.63, "mean of all atoms": 0.04}, "gap_eV": {"r²SCAN+rVV10": 1.97, "HSE06-D3(BJ)": 2.43}, "dipole_e_Å": 0.08}]}, "structures": {"about": "Positions in Å of the reacting groups and the atoms that hold them, with the vacuum along +z. The slab is periodic in its plane, so two bonded atoms may be printed a cell apart. The minima and saddles are r²SCAN+rVV10's.", "the path's start": "Si11 8.37 7.69 14.89; Si12 10.81 7.68 14.99; Si23 7.80 5.73 13.75; Si27 7.79 9.64 13.73; H159 7.92 7.77 16.38; Si161 6.00 7.70 16.04; Cl162 5.88 5.95 17.22; H163 6.05 8.74 17.13", "the saddle": "Si11 8.32 7.70 14.90; Si12 10.77 7.68 14.99; Si23 7.79 5.73 13.73; Si27 7.79 9.65 13.72; H159 8.32 8.08 16.67; Si161 6.68 7.89 16.57; Cl162 6.46 6.33 17.93; H163 6.61 9.17 17.34", "the path's end": "Si11 8.40 7.70 14.97; Si12 10.81 7.69 14.99; Si23 7.78 5.76 13.78; Si27 7.81 9.61 13.74; H159 8.32 8.80 17.97; Si161 7.44 8.00 17.08; Cl162 7.06 6.21 18.04; H163 6.14 8.71 16.94"}, "run_times": ["relaxations with the learned potential PET-MAD and D3(BJ) (160 atoms): 26 s on 8 vCPUs (AMD EPYC).", "search for the step's paths with the learned potential PET-MAD and D3(BJ) (163 atoms): 3,087 s on 16 vCPUs (AMD EPYC).", "r²SCAN+rVV10 relaxation in our DFT code, with the learned potential PET-MAD choosing the steps, 4 runs (160 to 163 atoms): 40 to 126 s each on 16 vCPUs (AMD EPYC, Intel Xeon).", "r²SCAN+rVV10 single point in our DFT code, with a search for lower electronic states, 7 runs (160 to 163 atoms): 86 to 136 s each on 16 vCPUs (AMD EPYC).", "r²SCAN+rVV10 relaxation of a molecule in our DFT code, with the learned potential PET-MAD choosing the steps (3 atoms): 22 s on 8 vCPUs (Intel Xeon).", "r²SCAN+rVV10 single point of a molecule in our DFT code, with a search for lower electronic states (3 atoms): 26 s on 8 vCPUs (AMD EPYC).", "r²SCAN+rVV10 search for saddles and their ends in our DFT code, with the learned potential PET-MAD choosing the steps (163 atoms): 1,411 s on 16 vCPUs (AMD EPYC).", "rev-vdW-DF2 single point of a molecule in our DFT code, with a search for lower electronic states (3 atoms): 26 s on 8 vCPUs (AMD EPYC).", "RPBE single point of a molecule in our DFT code, with a search for lower electronic states (3 atoms): 14 s on 8 vCPUs (AMD EPYC).", "HSE06-D3(BJ) single point of a molecule in our DFT code, with a search for lower electronic states (3 atoms): 21 s on 8 vCPUs (AMD EPYC).", "ωB97M-V single point of a molecule in our DFT code, with a search for lower electronic states (3 atoms): 48 s on 8 vCPUs (AMD EPYC).", "rev-vdW-DF2 single point in our DFT code, with a search for lower electronic states (160 atoms): 52 s on 16 vCPUs (AMD EPYC).", "RPBE single point in our DFT code, with a search for lower electronic states (160 atoms): 42 s on 16 vCPUs (AMD EPYC).", "HSE06-D3(BJ) single point in our DFT code, with a search for lower electronic states (160 atoms): 21 s on one H200.", "ωB97M-V single point in our DFT code, with a search for lower electronic states (160 atoms): 59 s on one H100.", "rev-vdW-DF2 single points on 3 structures in our DFT code, with a search for lower electronic states (163 atoms): 360 s on 16 vCPUs (Intel Xeon).", "RPBE single points on 3 structures in our DFT code, with a search for lower electronic states (163 atoms): 152 s on 16 vCPUs (AMD EPYC).", "HSE06-D3(BJ) single points on 3 structures in our DFT code, with a search for lower electronic states (163 atoms): 60 s on one H200.", "ωB97M-V single points on 3 structures in our DFT code, with a search for lower electronic states (163 atoms): 191 s on one H200.", "r²SCAN+rVV10 force constants by finite differences in our DFT code, 4 runs (160 to 163 atoms): 325 to 578 s each on 16 vCPUs (AMD EPYC).", "r²SCAN+rVV10 force constants by finite differences in our DFT code (3 atoms): 46 s on 8 vCPUs (AMD EPYC).", "single points of a molecule or a capped cluster in HSE06-D3(BJ), ωB97M-V, r²SCAN+rVV10, in a triple-zeta basis, in our DFT code, 5 runs (3 to 17 atoms): 5 to 35 s each on 8 vCPUs (AMD EPYC, Intel Xeon).", "CCSD(T) of a molecule or a capped cluster in a triple-zeta basis, with MP2 in a quadruple-zeta one, in our DFT code, 2 runs (3 to 14 atoms): 7 to 37 s each on 8 vCPUs (AMD EPYC).", "CCSD(T) of a molecule or a capped cluster in a triple-zeta basis, with MP2 in a quadruple-zeta one, in our DFT code, 3 runs (17 atoms): 40 to 81 s each on 16 vCPUs (AMD EPYC)."]}